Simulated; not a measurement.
{"formula": "PrCo3P2", "space_group": "Pmmn", "property": "Bader charges", "method": {"name": "r²SCAN, with Bader's analysis of the density", "program": "our DFT code", "known_error": "In our tests on ten compounds of lanthanides with 4f in the core, our DFT code's charge on the lanthanide was 0.03 to 0.08 e higher than VASP's, and no other element's differed by more."}, "notes": ["Sites are numbered by element in the order of the structure's list, and are given only where an element's atoms differ by 0.05 e or more.", "A Bader charge is not an oxidation state: in a salt it's usually smaller, and in an alloy it also counts how the atoms share the space.", "Our own script averages the atoms' charges, and gives any maximum of the density on a bond between two like atoms of a non-metal or metalloid to those atoms.", "Electrons between the atoms, as in an electride, count as an atom's unless the density has a maximum there.", "The remaining notes are on the crystal's structure and ground state.", "Pr is calculated as trivalent, with its 4f electrons held in the core, so their moment and levels are left out. Its PAW file is pslibrary's, regenerated with an added f projector that was set by agreement with VASP.", "r²SCAN puts the magnetic metals Cr, Fe and Co too low in energy beside many of their compounds, so one that has been made can seem unstable, most of all where that element is among its competing phases.", "r²SCAN can give a metal moments that are too large, or that the real one lacks, and can choose the wrong order."], "values": {"mean_charges_e": {"Pr": 1.51, "Co": 0.05, "P": -0.83}, "charges_of_unlike_sites_e": {"Co1": 0.03, "Co2": 0.4, "Co3": -0.35, "Co4": 0.11, "Co5": 0.02, "Co6": 0.07, "P1": -0.86, "P2": -0.83, "P3": -0.72, "P4": -0.93}, "mean_basin_volumes_Å3": {"Pr": 17.5, "Co": 11.5, "P": 15.6}}, "structure": {"origin_choice": 2, "cell": {"a": 3.793, "b": 10.593, "c": 12.417}, "sites": [["Pr", "2a", 0.25, 0.25, 0.0181], ["Pr", "4e", 0.25, 0.0647, 0.2934], ["Co", "2a", 0.25, 0.25, 0.4863], ["Co", "2b", 0.25, 0.75, 0.3501], ["Co", "2b", 0.25, 0.75, 0.7958], ["Co", "4e", 0.25, 0.1353, 0.785], ["Co", "4e", 0.25, 0.5478, 0.0712], ["Co", "4e", 0.25, 0.5837, 0.5039], ["P", "2b", 0.25, 0.75, 0.1647], ["P", "2b", 0.25, 0.75, 0.6131], ["P", "4e", 0.25, 0.0981, 0.601], ["P", "4e", 0.25, 0.5512, 0.8884]], "relaxed_in": "r²SCAN", "starting_structure": "a calculated one from the Materials Project"}, "ground_state": {"method": "r²SCAN", "program": "our DFT code", "energy_above_hull_meV_per_atom": 47, "magnetic_order_without_4f_moments": "ferrimagnetic"}, "run_times": {"this_property": ["Our DFT code, r²SCAN single point with Bader charges, with its SCF unconverged (36 atoms, 180 k-points, spin-polarised): 6.5 min on 16 vCPUs (AMD EPYC).", "Our DFT code, r²SCAN single point with Bader charges (36 atoms, 180 k-points, spin-polarised): 18 min on 32 vCPUs (Intel Xeon).", "Together these used 11 vCPU-hours."]}}